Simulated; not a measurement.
{"material": "amorphous Ta₀.₈Y₀.₂O₂.₃ on monolayer WS₂", "family": "amorphous insulators on monolayer channels", "design": {"channel": "WS2", "host": "Ta", "guest": "Y", "share": 0.2, "nitrogen": 0}, "what": "one periodic stack of amorphous Ta₀.₈Y₀.₂O₂.₃ and monolayer WS₂, with two interfaces", "formula": "Ta27W12Y7H8O82S24", "method": "A stack is periodic, with one perfect trigonal prismatic sheet of 12 formula units between the two faces of a film of the insulator. The film was melted and quenched alone by the learned potential PET-MAD, with every mass set to 25 u, and four hydrogens on each face, which extra anions balance (two H₂O in an oxide). Restraints kept it within 21 Å, the anions apart, and each hydrogen on an anion near its face. That potential, with D3's dispersion, laid the sheet on the film and set the stack's height. Then r²SCAN+rVV10 relaxed its atoms for up to about eight steps at Γ, and r²SCAN at one other k-point lined up the sheet and the film's middle by the potentials at their atoms. The insulator's edges are medians over 6 cells of the glass alone, which PET-MAD quenched and r²SCAN relaxed. They are from PBE0 with 1/ε∞ of exact exchange, in one snapshot of PET-MAD's zero-point and 300 K vibrations. The sheet is cut from the 2H crystal, as r²SCAN+rVV10 relaxes that. Its edges are the free sheet's in HSE06, each moved as spin–orbit coupling moves r²SCAN's. The code is our DFT code, but for the crystal, the spin–orbit shifts and the glass's ε∞, which are VASP's.", "check_against_measurements": {"summary": "This method failed its check, against 20 barriers for holes by photoemission on MoS₂ and WS₂ of one or more layers. A change of insulator was 1.31 eV off (root mean square), where 0.5 was allowed and predicting no change gives 1.28. The values were 1.0 eV off, and the worst, one each of TiO₂ and ZnO, 2.5 eV. Three changes of channel on silica were 0.95 eV off, against 0.57. Six conduction edges by internal photoemission were from 0.4 eV too low to 1.4 eV too high. These figures are from before hydrogen was tethered to the anions in the melt. The channel's gap, which the barrier for electrons subtracts, is unchecked, as are the density, the permittivity and the bonds.", "properties": {}}, "caveats": ["The barriers rest on the dipoles of the film's faces, which the potential and the assumed amount of hydrogen set, and the standard errors leave that out. The potential feels no long-range field, and nothing keeps a film unpolarised. So a stack's barriers are for the film's middle, between faces whose own can differ by 2 eV. An insulator that is grown on a sheet may meet it quite differently, and its screening of the sheet's gap isn't included.", "A stack has a gap if r²SCAN gives it over 0.3 eV at its one k-point. The others are averaged in, and the mean is unsound if they are the majority.", "By our own rule, a cell is partly crystallised if its cations' strongest Bragg peak is over half a perfect crystal's. Glassy ones have 0.15 to 0.4 of it, and some lie between.", "The hybrid's gaps of these glasses can miss those of real films by about 2 eV either way. Silica's is 9.9 eV against a measured 8.9 (Afanas'ev and Stesmans, 2000).", "The quick quench leaves defects in some films, such as molecules of water, or silicon with under four anions."], "this_stack": {"electron_barrier_ev": 1.308, "hole_barrier_ev": 2.172, "r2scan_gap_at_one_k_point_ev": 2.462}, "mean_of_all_stacks": {"electron_barrier_ev": 1.006, "hole_barrier_ev": 2.474, "percent_with_a_gap": 100.0}, "partly_crystallised": false, "strongest_bragg_peak_of_the_cations": 0.257, "closest_pair_across_without_hydrogen": {"atoms": "S–O", "angstrom": 3.03}, "hydrogens_on_no_anion": 0, "oxygens_with_two_or_more_hydrogens": 2, "quench_ps": 13.8, "structure_from_learned_potential": {"lattice_angstrom": [[10.97, 0.0, 0.0], [-5.485, 9.5, 0.0], [0.0, 0.0, 24.689]], "sites_fractional": [["W", 0.1846, 0.6537, 0.0678], ["S", 0.8498, 0.3199, 0.0048], ["S", 0.8519, 0.3205, 0.1313], ["W", 0.3513, 0.988, 0.0679], ["S", 0.0178, 0.6545, 0.0054], ["S", 0.0187, 0.6536, 0.1316], ["W", 0.1846, 0.1538, 0.0679], ["S", 0.8519, 0.8211, 0.0057], ["S", 0.8515, 0.8209, 0.1322], ["W", 0.3524, 0.4866, 0.0678], ["S", 0.017, 0.1523, 0.0043], ["S", 0.0185, 0.1551, 0.1313], ["W", 0.5188, 0.8207, 0.0684], ["S", 0.1859, 0.4869, 0.005], ["S", 0.1832, 0.484, 0.1293], ["W", 0.5176, 0.3202, 0.0681], ["S", 0.1842, 0.9867, 0.0047], ["S", 0.1859, 0.9886, 0.1317], ["W", 0.6855, 0.6541, 0.0687], ["S", 0.3515, 0.3204, 0.0043], ["S", 0.3512, 0.3206, 0.1314], ["W", 0.852, 0.9874, 0.0687], ["S", 0.5198, 0.6546, 0.0054], ["S", 0.5173, 0.6534, 0.1316], ["W", 0.6844, 0.1537, 0.0683], ["S", 0.3521, 0.8205, 0.0049], ["S", 0.3516, 0.8215, 0.1306], ["W", 0.8513, 0.4867, 0.0684], ["S", 0.5178, 0.1538, 0.0046], ["S", 0.5181, 0.1542, 0.131], ["W", 0.0184, 0.8212, 0.0688], ["S", 0.6851, 0.487, 0.0054], ["S", 0.6847, 0.4872, 0.1317], ["W", 0.0163, 0.3184, 0.0671], ["S", 0.6856, 0.9873, 0.0053], ["S", 0.6847, 0.9872, 0.132], ["Y", 0.8092, 0.3642, 0.3457], ["Ta", 0.7218, 0.5111, 0.8536], ["O", 0.0474, 0.5752, 0.7903], ["O", 0.8645, 0.8803, 0.4634], ["Ta", 0.959, 0.3749, 0.8212], ["O", 0.0792, 0.8488, 0.4287], ["Ta", 0.6308, 0.7341, 0.6516], ["Ta", 0.7704, 0.0078, 0.8368], ["O", 0.6609, 0.3854, 0.4105], ["O", 0.2159, 0.2858, 0.2929], ["O", 0.4181, 0.1065, 0.2508], ["O", 0.3578, 0.2756, 0.3913], ["Ta", 0.7296, 0.9211, 0.2879], ["Ta", 0.0697, 0.0281, 0.8223], ["O", 0.2327, 0.8383, 0.5279], ["Ta", 0.3352, 0.4132, 0.3512], ["O", 0.2597, 0.7402, 0.8719], ["O", 0.14, 0.0907, 0.6719], ["O", 0.3389, 0.5025, 0.4231], ["O", 0.3112, 0.3369, 0.6315], ["O", 0.7957, 0.3917, 0.8535], ["O", 0.0656, 0.3529, 0.5878], ["O", 0.2127, 0.1522, 0.7728], ["O", 0.7595, 0.6565, 0.3959], ["Ta", 0.7255, 0.6332, 0.3149], ["O", 0.2692, 0.15, 0.5381], ["O", 0.742, 0.2422, 0.6436], ["O", 0.6401, 0.9957, 0.7845], ["O", 0.4392, 0.7231, 0.7818], ["O", 0.1354, 0.1656, 0.8721], ["O", 0.3299, 0.57, 0.315], ["O", 0.0041, 0.8186, 0.775], ["Y", 0.3148, 0.3583, 0.8343], ["Y", 0.3055, 0.86, 0.4348], ["O", 0.5456, 0.0721, 0.7095], ["O", 0.7184, 0.6552, 0.9011], ["Ta", 0.3943, 0.6165, 0.4851], ["O", 0.3495, 0.8123, 0.671], ["O", 0.026, 0.8406, 0.6066], ["Ta", 0.3985, 0.321, 0.5554], ["Ta", 0.854, 0.6937, 0.7243], ["O", 0.2408, 0.6232, 0.2315], ["O", 0.0279, 0.5378, 0.3028], ["O", 0.602, 0.867, 0.8798], ["O", 0.9096, 0.0413, 0.7821], ["Ta", 0.9838, 0.9739, 0.6328], ["O", 0.9969, 0.0296, 0.5522], ["O", 0.4761, 0.7997, 0.4566], ["O", 0.2616, 0.8342, 0.2769], ["O", 0.7568, 0.497, 0.2908], ["O", 0.1332, 0.3918, 0.8243], ["O", 0.8568, 0.8598, 0.69], ["O", 0.9522, 0.6656, 0.8722], ["O", 0.2773, 0.8335, 0.7672], ["O", 0.8764, 0.2124, 0.3229], ["O", 0.6141, 0.8717, 0.6923], ["O", 0.4442, 0.6172, 0.637], ["O", 0.674, 0.6056, 0.6843], ["O", 0.0264, 0.4747, 0.9042], ["O", 0.8753, 0.9132, 0.868], ["O", 0.3451, 0.471, 0.544], ["Ta", 0.4569, 0.8864, 0.7354], ["O", 0.1694, 0.9435, 0.8543], ["O", 0.5885, 0.1728, 0.3457], ["O", 0.5327, 0.3932, 0.8572], ["O", 0.8376, 0.6133, 0.5029], ["O", 0.7317, 0.813, 0.5883], ["O", 0.4582, 0.2384, 0.6968], ["O", 0.9166, 0.7879, 0.3224], ["O", 0.919, 0.4044, 0.423], ["O", 0.3982, 0.5621, 0.8816], ["Y", 0.788, 0.1163, 0.7032], ["O", 0.6799, 0.7398, 0.262], ["O", 0.1683, 0.6296, 0.3913], ["Ta", 0.6818, 0.5382, 0.4615], ["Ta", 0.9369, 0.8667, 0.3952], ["Y", 0.1409, 0.6297, 0.7067], ["O", 0.8892, 0.2952, 0.7553], ["Ta", 0.2367, 0.6724, 0.3193], ["Ta", 0.5566, 0.1842, 0.6429], ["Y", 0.6854, 0.8792, 0.5071], ["O", 0.4581, 0.7754, 0.5544], ["O", 0.7763, 0.1005, 0.5279], ["Ta", 0.3345, 0.8207, 0.5855], ["Ta", 0.4808, 0.2016, 0.4037], ["O", 0.2037, 0.581, 0.4902], ["O", 0.4565, 0.0853, 0.4596], ["O", 0.9188, 0.0403, 0.2643], ["O", 0.3346, 0.0263, 0.3657], ["O", 0.8526, 0.1849, 0.8639], ["O", 0.5898, 0.9691, 0.2754], ["O", 0.1219, 0.3451, 0.3737], ["Ta", 0.1114, 0.757, 0.8305], ["Y", 0.021, 0.8401, 0.5198], ["O", 0.0483, 0.2817, 0.4844], ["Ta", 0.433, 0.9937, 0.3065], ["Ta", 0.3069, 0.2621, 0.7056], ["Ta", 0.0933, 0.4365, 0.4364], ["Ta", 0.0271, 0.1803, 0.3204], ["Ta", 0.4223, 0.7264, 0.8562], ["O", 0.7458, 0.5785, 0.7829], ["O", 0.5904, 0.6434, 0.485], ["Ta", 0.2406, 0.4776, 0.6205], ["O", 0.1757, 0.4549, 0.6898], ["O", 0.3739, 0.4158, 0.7491], ["O", 0.9446, 0.6203, 0.6885], ["O", 0.5165, 0.378, 0.4922], ["O", 0.3996, 0.8334, 0.3552], ["Ta", 0.9582, 0.1807, 0.5504], ["O", 0.1975, 0.6296, 0.6087], ["O", 0.0326, 0.0594, 0.3722], ["O", 0.5286, 0.511, 0.3343], ["O", 0.4554, 0.0187, 0.6015], ["O", 0.7488, 0.8917, 0.3582], ["O", 0.9027, 0.1018, 0.6305], ["O", 0.5423, 0.3143, 0.5962], ["H", 0.2796, 0.7044, 0.2074], ["H", 0.0036, 0.5464, 0.266], ["H", 0.3447, 0.0795, 0.2243], ["H", 0.2853, 0.5685, 0.2235], ["H", 0.1276, 0.5301, 0.9074], ["H", 0.9908, 0.5402, 0.9082], ["H", 0.6242, 0.6371, 0.9085], ["H", 0.8261, 0.818, 0.8855]]}, "structure_after_r2scan": {"lattice_angstrom": [[10.97, 0.0, 0.0], [-5.485, 9.5, 0.0], [0.0, 0.0, 24.689]], "sites_fractional": [["W", 0.2307, 0.6475, 0.0666], ["S", 0.8955, 0.3118, 0.0036], ["S", 0.8976, 0.3146, 0.1308], ["W", 0.3976, 0.9815, 0.0666], ["S", 0.0644, 0.6496, 0.0037], ["S", 0.0629, 0.6479, 0.1297], ["W", 0.231, 0.1481, 0.0664], ["S", 0.8984, 0.8161, 0.0033], ["S", 0.8974, 0.8137, 0.131], ["W", 0.3981, 0.4806, 0.066], ["S", 0.0629, 0.1465, 0.0033], ["S", 0.0653, 0.1481, 0.1307], ["W", 0.5645, 0.8141, 0.0673], ["S", 0.2296, 0.4798, 0.003], ["S", 0.2318, 0.4798, 0.1293], ["W", 0.5643, 0.3141, 0.0662], ["S", 0.2309, 0.9813, 0.0028], ["S", 0.2312, 0.9821, 0.1302], ["W", 0.7317, 0.6481, 0.0666], ["S", 0.3975, 0.314, 0.0022], ["S", 0.3982, 0.3147, 0.1298], ["W", 0.8978, 0.9809, 0.0677], ["S", 0.5649, 0.6486, 0.0035], ["S", 0.564, 0.6463, 0.1303], ["W", 0.7302, 0.1472, 0.0675], ["S", 0.3984, 0.8142, 0.0032], ["S", 0.3972, 0.8148, 0.1303], ["W", 0.8971, 0.4804, 0.0665], ["S", 0.5648, 0.1471, 0.0029], ["S", 0.5635, 0.1481, 0.1305], ["W", 0.0642, 0.8157, 0.0669], ["S", 0.7315, 0.4814, 0.0024], ["S", 0.7306, 0.4805, 0.1299], ["W", 0.0631, 0.3132, 0.0668], ["S", 0.7316, 0.9811, 0.004], ["S", 0.7304, 0.9804, 0.1313], ["Y", 0.7886, 0.3632, 0.3449], ["Ta", 0.7336, 0.5305, 0.8524], ["O", 0.0614, 0.5929, 0.7903], ["O", 0.8518, 0.8845, 0.4675], ["Ta", 0.9666, 0.3878, 0.8196], ["O", 0.0665, 0.8532, 0.4318], ["Ta", 0.6204, 0.7298, 0.6531], ["Ta", 0.7676, 0.0174, 0.8352], ["O", 0.6474, 0.3904, 0.4072], ["O", 0.1954, 0.289, 0.2925], ["O", 0.3963, 0.1084, 0.2548], ["O", 0.3351, 0.2747, 0.3879], ["Ta", 0.7147, 0.9299, 0.2903], ["Ta", 0.0671, 0.0448, 0.8228], ["O", 0.2132, 0.8266, 0.5354], ["Ta", 0.3158, 0.4153, 0.3505], ["O", 0.2496, 0.7453, 0.8769], ["O", 0.1144, 0.1017, 0.6761], ["O", 0.3184, 0.5032, 0.4226], ["O", 0.2947, 0.307, 0.6182], ["O", 0.8018, 0.4065, 0.8462], ["O", 0.0471, 0.355, 0.589], ["O", 0.21, 0.1696, 0.7719], ["O", 0.74, 0.6638, 0.399], ["Ta", 0.7075, 0.6401, 0.3165], ["O", 0.2289, 0.1079, 0.5247], ["O", 0.7192, 0.2549, 0.6469], ["O", 0.6399, 0.0038, 0.782], ["O", 0.4257, 0.7242, 0.7834], ["O", 0.1347, 0.1843, 0.8715], ["O", 0.3078, 0.5726, 0.3147], ["O", 0.0092, 0.8284, 0.7722], ["Y", 0.3247, 0.3754, 0.8356], ["Y", 0.2914, 0.8634, 0.4376], ["O", 0.5276, 0.0693, 0.7093], ["O", 0.7309, 0.6823, 0.8985], ["Ta", 0.3746, 0.6141, 0.4852], ["O", 0.307, 0.7906, 0.68], ["O", 0.0082, 0.8555, 0.6094], ["Ta", 0.3616, 0.2803, 0.545], ["Ta", 0.8598, 0.7007, 0.7219], ["O", 0.2008, 0.6146, 0.2328], ["O", 0.0037, 0.5448, 0.3078], ["O", 0.599, 0.8815, 0.8788], ["O", 0.909, 0.0568, 0.7809], ["Ta", 0.9606, 0.9841, 0.6373], ["O", 0.9817, 0.0473, 0.5559], ["O", 0.4602, 0.7981, 0.4584], ["O", 0.2445, 0.8367, 0.2795], ["O", 0.7368, 0.5035, 0.2913], ["O", 0.1418, 0.4073, 0.8197], ["O", 0.8395, 0.8622, 0.6937], ["O", 0.9528, 0.672, 0.8721], ["O", 0.3011, 0.8769, 0.7826], ["O", 0.8523, 0.2035, 0.3238], ["O", 0.5903, 0.8618, 0.6909], ["O", 0.4366, 0.5975, 0.6349], ["O", 0.6807, 0.6082, 0.6805], ["O", 0.0299, 0.4808, 0.902], ["O", 0.8713, 0.9223, 0.865], ["O", 0.3217, 0.4471, 0.5378], ["Ta", 0.437, 0.8823, 0.7366], ["O", 0.1578, 0.9552, 0.8565], ["O", 0.5686, 0.1754, 0.3492], ["O", 0.544, 0.4161, 0.8598], ["O", 0.8092, 0.6009, 0.5025], ["O", 0.718, 0.8184, 0.5904], ["O", 0.4327, 0.2422, 0.6887], ["O", 0.9014, 0.7886, 0.3264], ["O", 0.9007, 0.4049, 0.4217], ["O", 0.3967, 0.5788, 0.8831], ["Y", 0.7685, 0.1311, 0.7057], ["O", 0.6656, 0.7484, 0.2639], ["O", 0.1527, 0.6312, 0.3948], ["Ta", 0.66, 0.5346, 0.4603], ["Ta", 0.9218, 0.8679, 0.3986], ["Y", 0.0987, 0.5514, 0.7057], ["O", 0.9192, 0.3355, 0.7461], ["Ta", 0.2151, 0.6746, 0.3215], ["Ta", 0.5299, 0.1762, 0.6431], ["Y", 0.6663, 0.8746, 0.5094], ["O", 0.4303, 0.7558, 0.557], ["O", 0.7444, 0.0935, 0.5297], ["Ta", 0.3105, 0.8023, 0.5926], ["Ta", 0.4623, 0.2076, 0.4086], ["O", 0.184, 0.5725, 0.4937], ["O", 0.4446, 0.0859, 0.462], ["O", 0.9047, 0.0399, 0.2656], ["O", 0.3176, 0.0297, 0.3706], ["O", 0.8547, 0.2007, 0.8584], ["O", 0.5712, 0.9743, 0.2786], ["O", 0.102, 0.3437, 0.3745], ["Ta", 0.1157, 0.7745, 0.8304], ["Y", 0.0323, 0.8816, 0.5232], ["O", 0.018, 0.2789, 0.4855], ["Ta", 0.4171, 0.9993, 0.3105], ["Ta", 0.2882, 0.2817, 0.7052], ["Ta", 0.073, 0.4351, 0.437], ["Ta", 0.0088, 0.1787, 0.3216], ["Ta", 0.4154, 0.741, 0.8578], ["O", 0.749, 0.5971, 0.7819], ["O", 0.567, 0.6339, 0.4888], ["Ta", 0.2417, 0.4583, 0.6108], ["O", 0.1878, 0.4, 0.6845], ["O", 0.3904, 0.4288, 0.7511], ["O", 0.9487, 0.6192, 0.6891], ["O", 0.4809, 0.3541, 0.4806], ["O", 0.3796, 0.8359, 0.358], ["Ta", 0.9273, 0.1841, 0.553], ["O", 0.1888, 0.6046, 0.6158], ["O", 0.0144, 0.0601, 0.3747], ["O", 0.511, 0.5206, 0.337], ["O", 0.4368, 0.996, 0.6078], ["O", 0.731, 0.8937, 0.36], ["O", 0.8717, 0.105, 0.6331], ["O", 0.504, 0.2683, 0.5813], ["H", 0.2414, 0.6993, 0.2108], ["H", 0.9773, 0.5645, 0.2729], ["H", 0.3172, 0.0796, 0.2309], ["H", 0.2523, 0.5659, 0.2259], ["H", 0.1317, 0.5366, 0.9055], ["H", 0.9978, 0.5502, 0.9045], ["H", 0.6362, 0.6668, 0.9044], ["H", 0.815, 0.8189, 0.8813]]}, "definitions": "The barrier for holes is the channel's valence edge less the insulator's, and that for electrons is the insulator's conduction edge less the channel's. By our own rule, the glass's valence edge passes over one filled level for every 20 anions, which in oxides usually puts it 0.2 to 0.7 eV under the highest, and with nitrogen can put it further. Its conduction edge passes over up to as many empty levels that are spread over fewer than ten atoms.", "run_times": ["r²SCAN and HSE06 on the channel in our DFT code, 2 runs (3 to 12 atoms): 22 to 28 s each on 16 vCPUs (AMD EPYC, Intel Xeon).", "melt, quench and vibrations of the glass with PET-MAD, 6 runs (99 atoms): 1,159 to 2,492 s each on 4 vCPUs (AMD EPYC, Intel Xeon).", "r²SCAN relaxation of the glass in our DFT code, 6 runs (99 atoms): 208 to 518 s each on 16 vCPUs (AMD EPYC, Intel Xeon).", "levels of the glass in our DFT code, once with HSE06 and twice with dielectric-dependent PBE0, 6 runs (99 atoms): 199 to 825 s each on 16 vCPUs (AMD EPYC, Intel Xeon).", "melt and quench of the film with PET-MAD, 16 runs (124 atoms): 1,203 to 2,579 s each on 4 vCPUs (AMD EPYC, Intel Xeon).", "relaxation of the sheet on the film with PET-MAD and D3, 16 runs (160 atoms): 367 to 577 s each on 4 vCPUs (AMD EPYC, Intel Xeon).", "r²SCAN+rVV10 relaxation of the stack in our DFT code, 16 runs (160 atoms): 64 to 126 s each on 16 vCPUs (AMD EPYC, Intel Xeon)."]}